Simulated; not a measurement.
{"formula": "Sc4GeSe3", "space_group": "I4/mmm", "property": "Raman spectrum", "method": {"name": "harmonic modes at Γ, from force constants by perturbation theory in r²SCAN", "program": "The DFT code, with our own scripts for the modes and their symmetries", "known_error": "In our tests on 8 metals, half of 23 measured Raman lines were met within 2.1%, but three were 13 to 15% off."}, "notes": ["Only a few kinds of bond are examined in naming a mode's motion, so it may also stretch others.", "The lines' areas aren't calculated.", "The k-points can move a metal's low modes far: in our tests a denser mesh raised one by half in one metal, and made a large imaginary one real in another."], "caution": "Some of these results are doubtful; see the notes after them.", "values": {"lines_allowed_by_symmetry": 4, "strongest_line_cm-1": null, "strongest_line_percent_of_area": null, "strongest_line_efficiency_1e-9_per_cm_per_sr": null, "total_efficiency_1e-9_per_cm_per_sr": null, "lines": [{"frequency_cm-1": 104, "symmetry": "Eg", "kinetic_energy_and_motion": "Se 58%, Sc 42%"}, {"frequency_cm-1": 166, "symmetry": "B1g", "kinetic_energy_and_motion": "Se 100%"}, {"frequency_cm-1": 200, "symmetry": "A1g", "kinetic_energy_and_motion": "Sc 100%"}, {"frequency_cm-1": 233, "symmetry": "Eg", "kinetic_energy_and_motion": "Sc 58%, Se 42%; stretches Sc–Se"}], "optical_modes_by_where_symmetry_allows_them": {"Raman": "A1g + B1g + 2Eg", "infrared": "4A2u + 5Eu", "neither Raman nor infrared": "B2u"}}, "structure": {"cell": {"a": 5.463, "c": 11.009}, "sites": [["Sc", "4c", 0, 0.5, 0], ["Sc", "4e", 0, 0, 0.2401], ["Ge", "2a", 0, 0, 0], ["Se", "2b", 0, 0, 0.5], ["Se", "4d", 0, 0.5, 0.25]], "relaxed_in": "r²SCAN", "starting_structure": "a calculated one from the Alexandria database"}, "ground_state": {"method": "r²SCAN", "program": "dft", "energy_above_hull_meV_per_atom": 0, "magnetic_order": "none"}, "notes_on_the_results": {"notes": ["In r²SCAN the crystal has no gap, so any laser would be in resonance.", "A separate calculation of its harmonic spectrum, by frozen waves, found no imaginary mode at its own wavevectors."]}, "run_times": {"this_property": ["r²SCAN DFPT Γ-point phonons with their ground state (8 atoms, 600 k-points): 15 min on 16 vCPUs (Intel Xeon)."]}}